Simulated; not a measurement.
{"formula": "CsRbZnBr4", "space_group": "P2_1/m", "property": "relaxed structure and formation energy", "method": {"name": "r²SCAN+rVV10", "program": "dft"}, "notes": ["A learned potential took the relaxation's first steps, and DFT finished it. No distortion of lower symmetry was looked for, except any that an order of spins or orbitals brings, so the crystal may be unstable against one.", "The hull is built from a list of measured and predicted phases of these elements, in the same method. Most of those were relaxed by a learned potential and then loosely by DFT, which in a few left the potential's cell as it was.", "A label such as Br1 counts that element's sites, in the structure's order.", "The formation energy is relative to bcc Cs, bcc Rb, hcp Zn and solid Br₂.", "Our list of phases has no other structure of this formula, so none was compared.", "The gap of a halide in r²SCAN+rVV10 is typically 25 to 35% too narrow, by our tests."], "structure": {"cell": {"a": 6.861, "b": 7.497, "c": 10.276, "beta": 111.67}, "sites": [["Cs", "2e", 0.1644, 0.25, 0.4012], ["Rb", "2e", 0.3041, 0.25, 0.9699], ["Zn", "2e", 0.668, 0.25, 0.7789], ["Br", "2e", 0.8485, 0.25, 0.0323], ["Br", "2e", 0.9006, 0.25, 0.6545], ["Br", "4f", 0.4479, 0.5092, 0.722]], "relaxed_in": "r²SCAN+rVV10", "before_relaxation": {"source": "a calculated one from the Alexandria database", "space_group": "P2_1/m", "cell": {"a": 7.555, "b": 7.701, "c": 10.216, "beta": 109.27}, "sites": [["Cs", "2e", 0.2003, 0.25, 0.4172], ["Rb", "2e", 0.2881, 0.25, 0.9585], ["Zn", "2e", 0.7005, 0.25, 0.7946], ["Br", "2e", 0.8686, 0.25, 0.0432], ["Br", "2e", 0.906, 0.25, 0.6539], ["Br", "4f", 0.49, 0.5004, 0.7378]]}}, "values": {"formation_energy_eV_per_atom": -1.659, "energy_above_hull_meV_per_atom": 0, "cohesive_energy_eV_per_atom": 2.98, "band_gap_eV": 4.33, "gap_is_direct": true, "least_direct_gap_eV": 4.33, "density_g_per_cm3": 4.08, "volume_Å3_per_atom": 35.08, "magnetic_order": "none", "dimensions_of_bonding": 3, "is_polar": false, "nearest_neighbours_Å": {"Zn–Br": 2.38, "Rb–Br": 3.4, "Cs–Br": 3.61}, "neighbours": {"Cs": "10 Br (8 at 3.61 to 3.80 and 2 at 4.31 Å) and 1 Zn at 4.13 Å [1 more Br at 4.75 Å]", "Rb": "9 Br at 3.40 to 3.89 Å and 1 Zn at 3.70 Å", "Zn": "4 Br (1 at 2.38, 2 at 2.40 and 1 at 2.44 Å) [ZnBr₄ tetrahedron, angles 107 to 113°]", "Br1": "1 Zn at 2.44 Å, 4 Rb (1 at 3.42, 1 at 3.55 and 2 at 3.89 Å) and 1 Cs at 3.61 Å", "Br2": "1 Zn at 2.38 Å, 1 Rb at 3.40 Å and 3 Cs (1 at 3.68 and 2 at 3.79 Å)", "Br3": "1 Zn at 2.40 Å, 2 Rb at 3.49 and 3.62 Å and 3 Cs (1 at 3.70, 1 at 3.80 and 1 at 4.31 Å)"}, "lowest_mixture_of_other_formulas": [{"formula": "Cs2ZnBr4", "space_group": "Pnma", "share_of_atoms": 0.5, "formation_energy_eV_per_atom": -1.683, "structure_is_from": "the Materials Project"}, {"formula": "Rb2ZnBr4", "space_group": "P2_1/m", "share_of_atoms": 0.5, "formation_energy_eV_per_atom": -1.627, "structure_is_by_analogy": true}], "energy_above_that_mixture_meV_per_atom": -4}, "notes_on_the_results": {"notes": ["No moments survive from a start with parallel spins.", "The band gap is direct, at Γ."], "on_the_method": {"known_error": "On compounds with a large volume per atom in our tests, it missed measured formation enthalpies by 0.06 eV per atom and volumes by 1.7% on average. Its competing phases and elements may have used any of our builds. Put on one zero, their energies agreed within 0.13 meV per atom in nine of ten, but about one magnetic run in fifty ended in another state."}}, "run_times": {"relaxation_and_ground_state": ["The learned potential PET-MAD, first guess at the structure, which DFT may not use (14 atoms): 12 s on 4 vCPUs (AMD EPYC).", "r²SCAN+rVV10 single point (14 atoms, 24 k-points, spin-polarised): 5 s on 16 vCPUs (AMD EPYC).", "r²SCAN+rVV10 relaxation, 2 runs (14 atoms): 8 s (24 k-points, 7 steps) and 9 s (80 k-points, 2 steps) on 16 vCPUs (AMD EPYC).", "r²SCAN+rVV10 single point with band energies, 2 runs (14 atoms, 24 k-points): 8 s (bands at 75 k-points) and 11 s (bands at 16 k-points) on 16 vCPUs.", "Together these used 12 vCPU-minutes."]}}